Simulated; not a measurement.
{"defect": "La in place of Mo", "place": "1.6 Å from the electrode's outer plane at interface 1", "stack": "amorphous SiO₂ between Mo(110) electrodes with 1.8 more O per nm²", "series": ["The electrode's outermost Mo site at interface 1, in a stack of amorphous SiO₂ between Mo(110) electrodes with 1.8 more O per nm², by what takes it", "La in place of Mo, in a stack of amorphous SiO₂ between Mo(110) electrodes with 1.8 more O per nm², by its depth"], "model": "The clean cell has 210 atoms and an area of 112 Å², with sides of 10.3 and 10.9 Å. It repeats the electrode and the oxide with no vacuum, so it's a shorted capacitor with two interfaces, whose outer planes of metal are 19.5 Å apart. The electrode is 5 atomic planes of bcc Mo(110). It has r²SCAN's lattice. The oxide has 2 O atoms beyond its formula for each interface. The learned potential PET-MAD melted the oxide and cooled it over 19 ps to its bulk's density, with springs that kept the electrode whole, the silica fully bonded and the layers from mixing. r²SCAN took the lowest of 2 such stacks, tried 14 local disturbances on it (none of the last round lowered it by over 0.06 eV), and relaxed its atoms and period. It is one model, and a real interface has many structures. A barrier comes from a straight line through the oxide's inner potentials, extended towards the metal, though in a glass they can bend. ", "method": "Plane-wave PAW DFT, with waves that fade out about a cutoff of 510 eV and end at 561, a shifted 2×2×1 k-mesh and 0.2 eV of Gaussian smearing, extrapolated to none. The meta-GGA r²SCAN relaxed all the atoms. The screened hybrid HSE06, the meta-GGA LAK and the GGA PBEsol are single points on its structures. Each functional's last run had a search for lower electronic states, and a free spin unless a note says otherwise. A hybrid gives the oxide the widest gap of these, and is the least suited to the metal. The learned potential PET-MAD relaxed 11 starts at this site. r²SCAN relaxed 4 of the resulting forms. Before r²SCAN's lowest form was chosen, another learned potential relaxed 64 distortions of the best so far, and r²SCAN relaxed 3 of the new forms that it gave. The lattice is the clean stack's. Every formation energy includes r²SCAN's step to a 4×4×1 mesh, which is −0.00 eV. The oxide's band edges are its bulk's in the same functional, lined up by the potential at its inner atoms. A glass's lie in the tails of its bands. The cell is neutral, so any charge on the defect comes from the electrodes, whose Fermi level sets it. Every value is for this cell's 8.9 × 10¹³ defects per cm², with no correction to a lone defect. Inside the oxide that density favours smaller charges, lowers a positive defect's levels and raises a negative one's. No value has vibrations or temperature.", "known_errors": "Against 10 measured barriers for electrons, in stacks with stoichiometric interfaces, HSE06 was 1.34 eV off on average (42% of their size), mostly too low. That failed our check, as it did no better between like cases than predicting no change. Against 8 measured barriers for electrons, in stacks with oxidised interfaces, HSE06 was 0.80 eV off on average (25% of their size), mostly too low. That failed our check, as it did no better between like cases than predicting no change. A defect's shift of the barrier had the measured sign in 9 of 9 cases in HSE06, as a median over sites, though 7 of those medians were under 0.1 eV. No formation energy or size of a shift was checked. Where this model's barriers differ from a real gate's, a defect inside the oxide can take another charge there, and its energy differs by about its charge times that. In r²SCAN, doubling the cell's area (at one k-point) lowered the formation energies of charged defects inside the oxide by 0.07 to 0.21 eV in HfO₂ (four cases, averaging 3.5% of their mean size) and by 0.4 to 0.5 eV in SiO₂ (three, 23%). It moved two in amorphous Al₂O₃ by −0.1 and +0.7 eV, the second of which had rebuilt the small cell's glass, and two at an interface by up to 0.06 eV. A harder search, from other random starts, agreed within 0.02 eV in 22 of 23 sampled cases, and lowered one O vacancy in a glass by 1.4 eV (23%). Both used only PET-MAD. Further starts from another learned potential lowered 5 of 50 cases by over 0.1 eV, by a median of 0.4 eV (19%) and up to 4.8, and the method says whether this case had those. No search annealed, so a lower form can still be missed, above all in a glass.", "notes": ["In r²SCAN the bonding also changed over 5 Å from the defect (Mo7–O154 and Mo11–O122), which is particular to this model, and the bands' shifts include that dipole."], "conventions": "A formation energy exchanges atoms with double hcp La and bcc Mo. A solid element has its r²SCAN structure and no spin, and a hybrid's energy for a metal is a doubtful zero. Edges and peaks count from the Fermi level, and the near atoms' places from the defect, with z rising through the oxide from interface 1 to 2. The barrier runs from the Fermi level to the oxide's conduction edge. The bands' shift fades towards a far electrode because the two are shorted. The barrier's shift follows that of the bands back to the nearer interface, and a positive one raises the electrode's effective work function. A peak is one in the density of Kohn–Sham states on the oxide's atoms near the defect, between −5 and +2.8 eV, and isn't a charge transition level. An orbital of both spins that lay wholly on those atoms would count as two states.", "the_site_in_the_clean_stack_in_r²SCAN": [{"atom": "Mo78", "bonds_angstrom": ["O 2.02", "O 2.44", "Mo 2.56", "Mo 2.72", "Mo 2.73", "Mo 2.74", "Mo 3.06", "Mo 3.25"], "bader_charge": 0.5}], "electron_barrier_of_the_clean_interface_eV": {"HSE06": 3.04, "LAK": 2.46, "r²SCAN": 2.7, "PBEsol": 2.35}, "agreement_of_the_functionals": {"formation_energy": "the same sign in all, with a spread of 0.18 eV, or 9% of its mean size", "shift_of_the_barrier": "the same sign in all, with a spread of 0.06 eV, or 10% of its mean size"}, "relaxed_structure": {"r²SCAN": {"bonds_angstrom": {"La211": {"O117": 2.21, "O165": 2.5, "O191": 2.75, "O163": 2.88, "O104": 2.91, "Mo74": 3.05, "Mo79": 3.1}}, "new_bonds_between_host_atoms_angstrom": {"Mo7–O154": 2.27, "Mo11–O122": 2.53, "Mo76–O193": 2.47}, "broken_bonds_angstrom": {"Mo73–O110": 2.91}, "largest_move_of_a_host_atom_angstrom": {"within 5 Å": 0.82, "beyond": 0.5}, "near_atoms_angstrom": {"La211": [0.0, 0.0, 0.0], "O117": [2.19, 0.11, -0.28], "O165": [-0.79, -2.36, 0.23], "O191": [-2.05, 0.91, 1.6], "O163": [0.29, 2.24, 1.78], "O104": [0.69, -1.78, 2.2], "Mo74": [0.07, 2.49, -1.75], "Mo79": [-2.57, 0.37, -1.7], "Si114": [-0.7, -2.54, 1.86], "O185": [1.93, 0.35, 2.7], "Mo73": [2.54, 1.69, -1.58], "Mo80": [-2.1, -2.33, -1.55], "Si167": [1.83, 1.92, 2.3], "O152": [-1.79, -1.59, 2.6], "Mo67": [0.49, -3.21, -1.49], "Mo77": [2.99, -1.07, -1.63], "O207": [-0.99, 3.5, -0.15]}}}, "other_minima_without_the_electronic_search": {"r²SCAN": [{"eV_higher": 0.06, "bonded_to": "five O and two Mo"}, {"eV_higher": 0.14, "bonded_to": "six O and three Mo"}, {"eV_higher": 0.33, "bonded_to": "four Mo and four O"}]}, "electrons": {"HSE06": {"oxide_edges_nearest_the_defect_in_the_clean_stack_eV": {"valence": -4.43, "conduction": 3.04}, "those_edges_as_the_layer_of_defects_shifts_them_eV": {"valence": -4.88, "conduction": 2.59}, "peaks_that_it_adds_in_that_gap": "none found", "bader_charges": {"La211": 1.81, "O117": -1.23, "O165": -1.55, "O191": -1.67, "O163": -1.67, "O104": -1.68, "Mo74": 0.01}, "their_changes_from_the_clean_stack": {"O117": -0.09, "O165": -0.04, "O191": -0.01, "O163": 0.0, "O104": -0.01, "Mo74": -0.21}, "spin_on_the_near_atoms_muB": 0.0, "shift_of_the_oxide's_bands_eV_by_distance_from_that_interface": {"4 Å": -0.45, "8 Å": -0.41, "10 Å": -0.29, "13 Å": -0.21, "16 Å": -0.1}}, "LAK": {"oxide_edges_nearest_the_defect_in_the_clean_stack_eV": {"valence": -3.76, "conduction": 2.46}, "those_edges_as_the_layer_of_defects_shifts_them_eV": {"valence": -4.2, "conduction": 2.02}, "peaks_that_it_adds_in_that_gap": "none found", "bader_charges": {"La211": 1.79, "O117": -1.23, "O165": -1.56, "O191": -1.69, "O163": -1.69, "O104": -1.7, "Mo74": 0.0}, "their_changes_from_the_clean_stack": {"O117": -0.07, "O165": -0.03, "O191": -0.01, "O163": 0.0, "O104": 0.0, "Mo74": -0.21}, "spin_on_the_near_atoms_muB": 0.48, "shift_of_the_oxide's_bands_eV_by_distance_from_that_interface": {"4 Å": -0.43, "8 Å": -0.4, "10 Å": -0.29, "13 Å": -0.2, "16 Å": -0.09}}, "r²SCAN": {"oxide_edges_nearest_the_defect_in_the_clean_stack_eV": {"valence": -3.66, "conduction": 2.7}, "those_edges_as_the_layer_of_defects_shifts_them_eV": {"valence": -4.1, "conduction": 2.26}, "peaks_that_it_adds_in_that_gap": "none found", "bader_charges": {"La211": 1.76, "O117": -1.2, "O165": -1.54, "O191": -1.67, "O163": -1.68, "O104": -1.69, "Mo74": 0.02}, "their_changes_from_the_clean_stack": {"O117": -0.08, "O165": -0.04, "O191": -0.01, "O163": 0.0, "O104": 0.0, "Mo74": -0.2}, "spin_on_the_near_atoms_muB": 0.0, "shift_of_the_oxide's_bands_eV_by_distance_from_that_interface": {"4 Å": -0.44, "8 Å": -0.4, "10 Å": -0.29, "13 Å": -0.2, "16 Å": -0.09}}, "PBEsol": {"oxide_edges_nearest_the_defect_in_the_clean_stack_eV": {"valence": -3.28, "conduction": 2.35}, "those_edges_as_the_layer_of_defects_shifts_them_eV": {"valence": -3.69, "conduction": 1.94}, "peaks_that_it_adds_in_that_gap": "none found", "bader_charges": {"La211": 1.68, "O117": -1.15, "O165": -1.49, "O191": -1.62, "O163": -1.63, "O104": -1.65, "Mo74": 0.03}, "their_changes_from_the_clean_stack": {"O117": -0.08, "O165": -0.04, "O191": -0.01, "O163": 0.0, "O104": 0.0, "Mo74": -0.19}, "spin_on_the_near_atoms_muB": 0.0, "shift_of_the_oxide's_bands_eV_by_distance_from_that_interface": {"4 Å": -0.4, "8 Å": -0.37, "10 Å": -0.26, "13 Å": -0.18, "16 Å": -0.09}}}, "run_times": ["search of the defect's forms with the learned potential PET-MAD (210 atoms): 248 s on 16 vCPUs (AMD EPYC).", "relaxation with r²SCAN, 9 runs (210 atoms): 91 to 708 s each on 16 vCPUs (AMD EPYC).", "single point with r²SCAN, 4 runs (210 atoms): 262 to 1,137 s each on 16 vCPUs (AMD EPYC, Intel Xeon).", "relaxations with a learned potential, and not DFT (210 atoms): 10 s on one shared H100.", "single point with HSE06, 2 runs (210 atoms): 191 to 214 s each on one H200.", "single point with LAK, 2 runs (210 atoms): 1,260 to 2,504 s each on 16 vCPUs (AMD EPYC).", "single point with PBEsol, 2 runs (210 atoms): 340 to 683 s each on 16 vCPUs (AMD EPYC)."]}